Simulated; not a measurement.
{"formula": "Y3MgNi8", "space_group": "R3m", "property": "plasma frequency and Fermi velocity", "method": {"name": "r²SCAN", "program": "The DFT code and BoltzTraP2 26.3.1", "known_error": "In our tests on 28 metals, its plasma frequencies missed the measured ones by 13% in the median and were mostly too high, most of all in the magnets Fe and FeSn, at 1.7 and 2.6 times the measured."}, "notes": ["BoltzTraP2 interpolated the bands from 132 irreducible k-points. The sums over the Fermi surface are at 300 K, without spin–orbit coupling. The plasma frequency is Drude's, unscreened. All electrons are taken to have one mean free path λ, which isn't calculated. Correlations that make electrons heavier are left out."], "structure": {"cell": {"a": 4.968, "c": 24.441}, "sites": [["Y", "3a", 0, 0, 0], ["Y", "3a", 0, 0, 0.1278], ["Y", "3a", 0, 0, 0.5101], ["Mg", "3a", 0, 0, 0.632], ["Ni", "3a", 0, 0, 0.3164], ["Ni", "3a", 0, 0, 0.8169], ["Ni", "9b", 0.1678, 0.8322, 0.3995], ["Ni", "9b", 0.1681, 0.8319, 0.9012]], "relaxed_in": "r²SCAN", "starting_structure": "a calculated one from the Alexandria database"}, "values": {"plasma_frequency_eV": 2.79, "rms_fermi_velocity_1e5_m_per_s": 2.76, "resistivity_times_mean_free_path_1e-16_ohm_m2": 18.3, "lowest_plasma_frequency_eV": 2.72, "highest_plasma_frequency_eV": 2.82, "resistivity_times_mean_free_path_along_best_axis_1e-16_ohm_m2": 18.2, "resistivity_times_mean_free_path_along_worst_axis_1e-16_ohm_m2": 18.6}, "ground_state": {"method": "r²SCAN", "program": "dft", "energy_above_hull_meV_per_atom": 3, "magnetic_order": "none"}, "notes_on_the_results": {"notes": ["The plasma frequency is 2.82 eV in the ab plane and 2.72 along c, with a root mean square of 2.79. On their own k-mesh, these sums have 0.57 states per eV and atom at the Fermi level.", "The resistivity times λ is 18.2 × 10⁻¹⁶ Ω m² in the ab plane and 18.6 along c, with a harmonic mean of 18.3."]}, "run_times": {"this_property": ["r²SCAN single point with band energies (12 atoms, 256 k-points, bands at 58 k-points): 33 s on 4 vCPUs (AMD EPYC).", "r²SCAN single point with band energies, 2 runs (12 atoms, 256 k-points): 16 s (bands at 132 k-points) and 34 s (bands at 320 k-points) on 16 vCPUs (AMD EPYC).", "BoltzTraP2, band interpolation and Boltzmann transport, 2 runs (12 atoms, 11 bands): 5 s (58 irreducible k-points) and 6 s (132 irreducible k-points) on 4 vCPUs (AMD EPYC).", "Together these used 16 vCPU-minutes."]}}